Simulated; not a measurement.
{"material": "amorphous Al₅₉Si₄₁ oxide", "family": "silicate glasses and oxynitrides", "design": {"base": "Si", "second": "Al", "second_percent": 59, "third": null, "third_percent": 0, "fourth": null, "fourth_percent": 0, "nitrogen": 0}, "nominal_atomic_percent": {"Al": 21.81, "O": 63.03, "Si": 15.16}, "method": "One cell of this glass, which learned potentials quenched from the melt and DFT then relaxed. One cell's values scatter about the glass's. Springs kept the hot anions from pairing. So fast a quench leaves more disorder than a real glass has, and the composition may really crystallise or unmix. VASP then calculated the cells in r²SCAN+rVV10 at one k-point, without spin. A learned potential proposes how the ions follow a strain or a field, and directions in which it slides are pinned. That can leave one cell's modulus a fifth too high. The moduli are Voigt's averages, an upper bound. Neighbours are counted within 1.32 times the cation's usual distance to its three nearest anions, and their means are over the cations. The mean bond length averages each kind of bond's median. The formation energy is from the elements' crystals and molecules, with no correction. The electrons' responses are plain r²SCAN's. The spectrum is of independent electrons on a finer mesh, with the empty bands raised by HSE06's shift. Tauc's line is fitted where α is 30,000 to 200,000 per cm, and no gap is given where it ends well below the cells' lowest transitions. The index is at 633 nm, from ε∞ in a finite field, with that spectrum's dispersion.", "check_against_measurements": {"summary": "Against measurements on dense films and bulk glasses of oxides and oxynitrides, this method's mean error, and its root-mean-square error in a change, were: density 1% low and 5% (45 cases); Young's modulus 18% low and 21% (29 cases); index 1% high and 3% (34 cases); dielectric constant κ 3% low and 37% (76 cases); Tauc gap 13% low and 23% (31 cases, and 1 with no value). Over amorphous materials of all sorts, they were 1% high and 2% for 50 bond lengths, and 1% high and 13% for 53 coordination numbers. No formation energy or thermal conductivity was compared.", "properties": {"density": {"bar": "met", "least_change_taken_as_resolved": "12%"}, "Young's modulus": {"bar": "missed, with an error in a change of 21% (23% among films), against a bar of 11% and 64% for predicting no change", "least_change_taken_as_resolved": "26%"}, "refractive index": {"bar": "missed, with an error in a change of 4.1% among films, against a bar of 3.5% and 19% for predicting no change", "least_change_taken_as_resolved": "7%"}, "dielectric constant κ": {"bar": "missed, with an error in a change of 37% (45% among films), against a bar of 15% and 90% for predicting no change", "least_change_taken_as_resolved": "57%"}, "Tauc gap": {"bar": "missed, with an error in a change of 23%, against a bar of 9% and 39% for predicting no change", "least_change_taken_as_resolved": "26%"}, "mean bond length": {"bar": "missed, with an error in a change of 2.7% among films, against a bar of 2% and 22% for predicting no change", "least_change_taken_as_resolved": "4%"}, "mean coordination number": {"bar": "missed, with an error in a change of 13% (15% among films), against a bar of 10% and 69% for predicting no change", "least_change_taken_as_resolved": "17%"}}}, "atoms_in_the_cell": {"Al": 22, "O": 63, "Si": 15}, "density_g_per_cm3": 2.634, "youngs_modulus_gpa": 91.891, "mean_coordination": 4.27, "mean_bond_length_angstrom": 1.73, "formation_energy_ev_per_atom": -3.066, "static_dielectric_constant": 6.146, "refractive_index": 1.563, "tauc_gap_ev": 6.045, "bulk_modulus_gpa": 58.175, "shear_modulus_gpa": 37.151, "electronic_dielectric_constant": 2.411, "hse06_gap_between_levels_at_gamma_ev": 4.965, "failures": [], "structure_from_the_learned_potential": {"cubic_cell_side_angstrom": 10.881, "positions_angstrom": {"Al": [[6.912, 2.563, 3.135], [1.234, 3.869, 9.52], [4.163, 5.536, 0.75], [5.883, 2.586, 5.638], [3.668, 9.1, 8.017], [0.953, 5.184, 1.344], [5.482, 10.819, 9.645], [8.843, 10.058, 6.981], [0.654, 0.319, 3.012], [10.728, 0.702, 9.448], [0.69, 1.951, 5.686], [0.759, 10.077, 7.456], [2.453, 7.087, 10.358], [9.907, 7.409, 0.056], [10.493, 3.319, 3.279], [4.713, 0.935, 1.27], [1.477, 9.528, 10.477], [5.485, 8.481, 0.311], [9.248, 4.279, 10.59], [3.103, 9.576, 2.575], [10.012, 3.471, 7.856], [2.523, 10.374, 5.482]], "O": [[4.323, 7.14, 0.024], [8.492, 0.467, 1.074], [4.179, 10.838, 5.387], [10.619, 7.371, 4.721], [8.723, 6.213, 3.294], [10.647, 10.506, 10.854], [1.962, 10.267, 3.794], [8.924, 4.607, 8.735], [2.904, 3.128, 8.618], [2.429, 5.801, 0.775], [3.597, 2.193, 1.939], [10.783, 2.486, 9.17], [2.99, 5.05, 6.807], [9.982, 2.574, 6.32], [6.951, 0.863, 9.847], [6.12, 1.284, 4.33], [7.485, 9.09, 7.341], [1.093, 1.258, 1.611], [0.111, 4.639, 10.709], [9.55, 7.112, 9.267], [1.056, 6.904, 6.928], [7.115, 6.64, 8.27], [5.949, 6.555, 4.012], [9.333, 6.377, 6.793], [4.45, 1.563, 10.387], [10.644, 4.717, 4.337], [4.466, 10.814, 2.787], [1.333, 10.694, 9.034], [6.191, 7.974, 1.826], [10.226, 10.197, 2.618], [4.946, 7.981, 7.554], [0.255, 1.814, 4.0], [9.892, 0.064, 8.075], [0.15, 6.396, 2.264], [8.288, 2.879, 10.803], [1.249, 3.702, 2.294], [9.028, 8.659, 0.834], [10.332, 8.927, 6.786], [6.295, 8.84, 9.648], [6.407, 1.813, 1.559], [4.504, 5.1, 2.373], [2.122, 2.761, 6.056], [1.063, 0.343, 6.132], [0.618, 4.428, 7.818], [9.508, 3.983, 1.964], [8.539, 2.486, 3.967], [0.766, 7.82, 10.777], [8.725, 0.301, 5.636], [6.089, 9.329, 4.176], [5.888, 3.74, 4.243], [2.318, 9.277, 6.835], [4.68, 2.952, 6.74], [7.019, 4.523, 2.338], [5.095, 10.244, 0.427], [2.109, 5.728, 9.176], [4.47, 10.592, 8.315], [2.376, 9.745, 1.063], [4.555, 4.258, 10.487], [3.93, 8.19, 3.208], [7.434, 2.55, 6.38], [2.223, 3.011, 10.836], [2.691, 8.56, 9.413], [8.692, 5.834, 0.542]], "Si": [[2.088, 2.479, 1.563], [5.749, 5.115, 3.324], [7.546, 1.51, 0.285], [10.52, 7.38, 6.319], [9.556, 10.127, 1.17], [8.613, 1.88, 5.528], [1.729, 5.651, 7.609], [3.21, 3.441, 6.98], [5.544, 8.018, 3.299], [10.32, 6.174, 3.701], [8.665, 6.246, 8.285], [3.76, 2.958, 10.07], [6.425, 8.157, 8.146], [5.26, 10.732, 4.22], [8.464, 5.235, 2.054]]}}, "structure_relaxed_by_dft": {"cubic_cell_side_angstrom": 10.844, "positions_angstrom": {"Al": [[6.895, 2.572, 3.114], [1.233, 3.865, 9.488], [4.165, 5.515, 0.742], [5.88, 2.581, 5.634], [3.65, 9.067, 7.983], [0.951, 5.17, 1.341], [5.453, 10.768, 9.613], [8.813, 10.027, 6.953], [0.645, 0.311, 3.003], [10.684, 0.701, 9.435], [0.711, 1.955, 5.653], [0.75, 10.049, 7.435], [2.448, 7.06, 10.324], [9.87, 7.375, 0.046], [10.414, 3.304, 3.273], [4.694, 0.931, 1.274], [1.469, 9.491, 10.443], [5.474, 8.447, 0.315], [9.222, 4.255, 10.561], [3.099, 9.545, 2.573], [9.978, 3.448, 7.832], [2.516, 10.34, 5.47]], "O": [[4.319, 7.113, 0.017], [8.44, 0.45, 1.088], [4.175, 10.794, 5.375], [10.585, 7.376, 4.689], [8.672, 6.22, 3.268], [10.599, 10.455, 10.827], [1.96, 10.238, 3.784], [8.894, 4.586, 8.701], [2.888, 3.119, 8.59], [2.431, 5.774, 0.772], [3.581, 2.184, 1.953], [10.749, 2.48, 9.156], [2.998, 5.04, 6.779], [9.972, 2.563, 6.295], [6.918, 0.852, 9.801], [6.122, 1.287, 4.317], [7.46, 9.05, 7.302], [1.08, 1.246, 1.593], [0.112, 4.64, 10.672], [9.53, 7.092, 9.215], [1.045, 6.881, 6.898], [7.077, 6.605, 8.259], [5.935, 6.534, 4.034], [9.283, 6.359, 6.748], [4.417, 1.535, 10.358], [10.579, 4.713, 4.318], [4.463, 10.777, 2.785], [1.325, 10.661, 9.013], [6.182, 7.924, 1.825], [10.178, 10.147, 2.629], [4.918, 7.946, 7.503], [0.25, 1.807, 3.979], [9.847, 0.075, 8.056], [0.129, 6.385, 2.234], [8.271, 2.852, 10.754], [1.225, 3.691, 2.294], [8.975, 8.609, 0.831], [10.291, 8.906, 6.768], [6.258, 8.815, 9.604], [6.377, 1.815, 1.547], [4.485, 5.093, 2.374], [2.15, 2.754, 6.007], [1.063, 0.35, 6.116], [0.618, 4.405, 7.778], [9.462, 3.975, 1.934], [8.537, 2.499, 3.94], [0.762, 7.789, 10.737], [8.702, 0.297, 5.602], [6.109, 9.302, 4.164], [5.867, 3.728, 4.247], [2.3, 9.239, 6.813], [4.694, 2.931, 6.755], [6.986, 4.501, 2.338], [5.087, 10.201, 0.438], [2.102, 5.704, 9.144], [4.447, 10.559, 8.277], [2.369, 9.712, 1.064], [4.563, 4.231, 10.456], [3.93, 8.171, 3.224], [7.439, 2.562, 6.364], [2.22, 3.012, 10.808], [2.688, 8.53, 9.382], [8.646, 5.819, 0.516]], "Si": [[2.073, 2.474, 1.567], [5.722, 5.1, 3.336], [7.512, 1.496, 0.281], [10.477, 7.364, 6.288], [9.506, 10.073, 1.18], [8.607, 1.878, 5.503], [1.728, 5.632, 7.573], [3.221, 3.43, 6.956], [5.546, 7.988, 3.305], [10.27, 6.173, 3.679], [8.633, 6.218, 8.249], [3.75, 2.941, 10.034], [6.395, 8.122, 8.105], [5.266, 10.698, 4.214], [8.42, 5.233, 2.033]]}}, "run_times": ["melt and quench on the learned potential PET-MAD-S 1.6 (with VASP's single points, to correct its pressure), 4 runs (100 atoms): 6,080 to 8,054 s each on 4 vCPUs (AMD EPYC).", "r²SCAN+rVV10 relaxation in VASP, 6 runs (100 to 103 atoms): 155 to 364 s each on 16 vCPUs (AMD EPYC).", "r²SCAN response to a field in VASP, 4 runs (100 to 103 atoms): 439 to 1,642 s each on 16 vCPUs (AMD EPYC, Intel Xeon).", "r²SCAN+rVV10 force constants in VASP, 4 runs (100 to 103 atoms): 349 to 525 s each on 16 vCPUs (AMD EPYC, Intel Xeon).", "r²SCAN+rVV10 elastic constants in VASP, 6 runs (100 to 103 atoms): 542 to 925 s each on 16 vCPUs (AMD EPYC).", "HSE06 levels in VASP, 4 runs (100 to 103 atoms): 79 to 111 s each on 16 vCPUs (AMD EPYC, Intel Xeon).", "r²SCAN optical spectrum in VASP, 4 runs (100 to 103 atoms): 299 to 485 s each on 16 vCPUs (AMD EPYC).", "melt and quench on the learned potential PET-MAD-S 1.6, 2 runs (100 to 103 atoms): 3,908 to 9,399 s each on 4 vCPUs (AMD EPYC, Intel Xeon)."]}